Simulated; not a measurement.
{"film": "amorphous In–Ga–Zn oxide (In:Ga:Zn = 4:1:1)", "defect": "one N in place of an O", "series": "N atoms in place of O in amorphous In–Ga–Zn oxide (In:Ga:Zn = 4:1:1), from site to site", "method": "Plane-wave PAW DFT in our DFT code, at the one k-point (¼, ¼, ¼) and at the film's own fixed lattice. r²SCAN found the structures, with the middle of a smooth cutoff at 330 eV in the searches and then at 540 eV. HSE06, DD-PBE0 and HISS are single points at those structures, at 510 eV. DD-PBE0 has 1/ε∞ = 0.257 of exact exchange, by the film's calculated ε∞, and HISS is a double range-separated hybrid. An even number of electrons was relaxed without spin, and then tested for a lower magnetic state in r²SCAN, but not in the hybrids. \"HSE06, relaxed\" is no single point, but has each structure converged again in HSE06. At each charge DFT relaxed starting structures about the site. Where a first round of those gave a form of the wanted sort, with an even number of electrons, a learned potential proposed more. The lowest form of that sort was taken, which needn't be the lowest in the cell. Where hops were searched, it then settled, step by step, into any lower minimum that it reaches with its charge kept, either over less than 0.2 eV or, if that minimum is no hop away, by a way no higher than its lowest hop. The film wasn't annealed about it. At −1 it's the ion N³⁻ at the chosen O's site, or within 2.5 Å of it. At 0 that N has one hole, and at +1 it's bonded to a neighbouring O, wherever the two then lie. A lone N with two holes, or one that is bonded to several O, wasn't searched. A single hole counts as trapped if two atoms have at least 0.45 of its spin in r²SCAN, by Hirshfeld's moments. r²SCAN tends to spread a hole, and to distort the film too little about it. It may find none where a hybrid would, and the hybrids' single points may bind one too weakly. That, or a missed form, would make the correlation energy U too low. A formation energy has the Fermi level at the same method's conduction edge, counts N from ½N₂ and O from ½O₂ at rest, and has Kumagai and Oba's correction for a charge's images. A level (q/q′) is the Fermi level at which those charges' lowest forms tie. Unless they say otherwise, levels are counted from the same method's conduction edge in the perfect cell, with its atoms at rest, so a positive one is in the band. The valence edge is that cell's highest filled level, and a level under it means that the holes would rather be in the band. Two charges' forms may lie at different places, and what is calculated from both then includes the energy of that move. The edges are from a 2×2×2 mesh through Γ. Electrons that spread over more than a quarter of the atoms are the band's, and give no value. Atoms' charges and spins, lengths and harmonic wavenumbers are r²SCAN's, the last with all but the defect's own atoms held. A free energy adds the ideal gases, those atoms' modes and an O₂'s spin states, less the chosen O's three modes for each O of the film that those atoms include or replace, and no other change in the film's vibrations or edges. To see whether the glass itself had relaxed, each of r²SCAN's forms was undone and relaxed, which can miss a gain. A form one hop away wasn't, and may include one. It's the end of a hop that was recorded, and others may end lower. In, Ga and Zn count as bonded to O, F or N within 2.65, 2.35 and 2.5 Å, and to Cl within 0.35 more. Two anions are bonded within 2.1 Å, or 2.3 with Cl. A metal's count of O leaves out an added O₂. Its bond to O is broken or made if it passes that length by 0.15 Å on both sides. Coordinates are in Å from the middle of the defect's anions, or from the O that has most of a lone hole, as are a form's distances to the chosen site and to other forms. The film's change leaves out any atom that is added or taken out, with its bonds.", "film's_making": "The film is modelled by 7 cubic, periodic and stoichiometric cells of 174 atoms, with no surface and no hydrogen of their own. A learned potential cooled each from a melt, at 10 K/ps from 1,900 to 700 K, at no pressure. 1 more of this film's cells was dropped for beginning to crystallise. r²SCAN relaxed the cells to zero pressure, though a cube keeps a shear stress of about 1 GPa, and aged them: it put a vacancy (neutral, and +2) or a proton at each O, or a hydride beside each metal atom, relaxed, undid that and relaxed again, and kept any form that was over 0.04 eV lower with no O–O or metal–metal bond. A wider search can still find lower ones. A sputtered or ALD film isn't made so, and its structure may differ.", "known_errors": "At 30 sites of ten such defects in three compositions, r²SCAN's search was repeated with up to twice the starts and other random shakes. Of their 55 forms, 51 kept their energy within 0.05 eV. The other four differed by 0.3 to 0.5 eV (20 to 35% of r²SCAN's mean gap), two each way, so a search can miss a lower form. In cells four times as large, relaxed again in r²SCAN at the lower cutoff and with no new search, 55 formation energies moved by 0.13 eV, and 39 levels by 0.12 (root mean squares; both about 9% of that gap). Those of charged added O, of two holes and of two trapped electrons moved by up to 0.5. At the same structures, 16 r²SCAN levels differed in VASP by 0.04 eV, and 47 formation energies by 0.08 (root mean squares; 3 and 6% of that gap). From each method's conduction edge, 27 two-electron levels of added O, and of N, F or Cl in an O's place, lay on average 0.60 eV higher in r²SCAN than in the RPA with G₀W₀'s edge, and 0.42 higher in HSE06 (20 and 14% of G₀W₀'s gap). DD-PBE0's and HISS's differed from the RPA's by 2 and 4% of it (root mean squares).", "lab_check": "No energy or level of this defect in an amorphous film was compared with a measurement, so those and their trends with composition are unchecked. In crystals, the enthalpies of making Zn₃N₂, GaN and InN from their metals' oxides and N₂, with O₂ given off, were compared with measured ones, at 298 K and with r²SCAN's harmonic modes. HSE06's were 8% too low (0.39 eV for each N; a root mean square), which misses our bar of 0.2 eV, DD-PBE0's 8%, r²SCAN's 6% and HISS's 3%. HSE06's changes between metals were off by 22% of the measured changes, within our bar of 50%. In crystalline ZnO, the (0/−1) level's depth under the conduction edge was compared with a measured optical threshold. HSE06's was 45% too shallow (0.95 eV), which misses our bar of 0.3 eV, r²SCAN's 72%, DD-PBE0's 30% and HISS's 27%, though a threshold can overstate a level's depth. There HSE06 puts most of the neutral form's hole on N, as is observed. The level's change between oxides is unchecked. HSE06's gap of amorphous InGaZnO₄ is 21% under measured ones, and DD-PBE0's and HISS's are 8 to 9% over.", "cell": {"atoms": "In48 Ga12 Zn12 O102", "side_Å": 13.23, "film's_density_g/cm³": 6.37}, "site": "cell 2, site 171 (In3Ga), an O that was chosen at random, apart from its cell's others", "that_O_in_the_perfect_film": {"its_metals_(and_how_many_O_each_has)": "Ga at 2.07 Å (5 O), In at 2.18 Å (6 O), In at 2.19 Å (6 O), In at 2.20 Å (6 O)", "Bader_charge_e": -1.31, "electron's_potential_energy_over_the_mean_at_O_eV": 0.27, "atoms_within_3.5_Å_of_it_xyz": "O 0.00 0.00 0.00; Ga 1.57 1.21 -0.57; In 0.96 -0.87 1.75; In -1.73 -1.09 -0.78; In -1.11 1.67 0.89; O -0.15 -2.45 -1.08; O 0.35 2.65 -0.31; O 0.25 1.12 2.48; O 2.51 0.62 0.99; O 1.95 0.10 -2.00; O -2.80 0.37 0.51; In 1.81 -1.89 -1.54; O -2.31 0.48 -2.19; O 2.48 -2.03 0.46; O -0.68 -1.61 2.85"}, "cell's_gap_eV": {"r²SCAN": 1.15, "HSE06": 2.21, "DD-PBE0": 2.96, "HISS": 3.09, "HSE06, relaxed": 2.27}, "calculated_static_permittivity_in_the_correction": 14.0, "charges": [{"charge": "+1", "starting_structures": "33", "it_is": "N bonded to an O", "bonds": ["O–N at 1.548 Å"], "its_anions": [{"atom": "O", "its_metals_(and_how_many_O_each_has)": "Ga at 1.91 Å (4 O), In at 2.10 Å (5 O), In at 2.46 Å (5 O)", "Bader_charge_e": -0.94}, {"atom": "N", "its_metals_(and_how_many_O_each_has)": "In at 2.10 Å (5 O), In at 2.13 Å (4 O)", "Bader_charge_e": -0.87}], "from_the_chosen_site_Å": 1.61, "film's_change": {"furthest_move": "O by 0.77 Å", "move_over_0.5_Å": "1 O and 1 Ga", "bonds_broken": "1 In–O and 2 Ga–O", "bonds_made": "1 In–O and 1 Ga–O"}, "atoms_within_3.5_Å_xyz": "O 0.07 -0.64 -0.44; N -0.07 0.64 0.44; In -2.06 0.58 -0.24; In 2.05 -0.39 -1.08; Ga -0.67 -2.33 0.04; In 0.75 0.56 2.40; O -2.13 -1.59 1.05; O 2.73 -0.57 0.90; O 2.03 1.62 -1.48; Ga 1.70 2.68 -0.03; O 1.16 -1.31 -2.77; O 0.09 -3.02 1.56; O -3.02 -0.81 -1.43", "its_own_atoms'_wavenumbers_cm⁻¹": [762, 619, 577, 364, 281, 254], "highest_filled_Kohn–Sham_level,_where_it's_over_the_valence_edge_and_lies_at_the_defect,_from_the_conduction_edge_eV": {"r²SCAN": -0.79, "HSE06": -1.69, "DD-PBE0": -2.44, "HISS": -2.55, "HSE06, relaxed": -1.52}, "formation_energy_eV": {"r²SCAN": 5.55, "HSE06": 5.54, "DD-PBE0": 5.88, "HISS": 6.05, "HSE06, relaxed": 5.57}, "of_which_the_images'_correction_in_r²SCAN_eV": 0.11, "to_add_for_a_free_energy_eV": {"against": "1 bar of N₂ and 0.2 bar of O₂", "100 °C": -0.07}}, {"charge": "0", "starting_structures": "7, of which 1 shared their charge with a band, or had no bond to hold it", "its_anions": [{"atom": "N", "its_metals_(and_how_many_O_each_has)": "Ga at 2.05 Å (4 O), In at 2.15 Å (5 O), In at 2.22 Å (5 O), In at 2.35 Å (5 O)", "Bader_charge_e": -1.21, "spin": 0.68}], "atoms_with_at_least_0.1_of_the_hole's_spin": [{"atom": "N", "its_metals_(and_how_many_O_each_has)": "Ga at 2.05 Å (4 O), In at 2.15 Å (5 O), In at 2.22 Å (5 O), In at 2.35 Å (5 O)", "Bader_charge_e": -1.21, "spin": 0.68, "is_the_defect's_own_atom": true}], "from_the_chosen_site_Å": 0.08, "film's_change": {"furthest_move": "O by 0.38 Å", "bonds_broken": "1 Ga–O", "bonds_made": "1 In–O"}, "atoms_within_3.5_Å_xyz": "N 0.00 0.00 0.00; Ga 1.52 1.26 -0.55; In 0.91 -0.84 1.76; In -1.81 -1.02 -0.77; In -1.23 1.80 0.86; O -0.19 -2.33 -1.20; O 0.16 1.19 2.40; O 0.28 2.72 -0.31; O 2.52 0.68 1.01; O 1.92 0.19 -2.03; O -2.88 0.45 0.53; In 1.80 -1.81 -1.61; O 2.49 -1.98 0.38; O -2.39 0.57 -2.19; O -0.72 -1.57 2.90", "formation_energy_eV": {"r²SCAN": 4.92, "HSE06": 4.98, "DD-PBE0": 4.99, "HISS": 5.1, "HSE06, relaxed": 4.99}}, {"charge": "−1", "starting_structures": "25", "it_is": "a nitride ion", "its_anions": [{"atom": "N", "its_metals_(and_how_many_O_each_has)": "Ga at 2.00 Å (4 O), In at 2.14 Å (5 O), In at 2.14 Å (5 O), In at 2.18 Å (5 O)", "Bader_charge_e": -1.56}], "from_the_chosen_site_Å": 0.04, "film's_change": {"furthest_move": "O by 0.24 Å"}, "atoms_within_3.5_Å_xyz": "N 0.00 0.00 0.00; Ga 1.50 1.20 -0.56; In -1.70 -1.05 -0.77; In 0.90 -0.81 1.76; In -1.10 1.65 0.90; O 0.33 2.74 -0.28; O -0.21 -2.49 -1.28; O 2.55 0.66 1.00; O 0.27 1.16 2.56; O 1.99 0.13 -2.03; In 1.76 -1.83 -1.53; O -2.89 0.40 0.54; O 2.52 -2.04 0.42; O -2.41 0.50 -2.22; O -0.70 -1.59 2.96", "its_own_atoms'_wavenumbers_cm⁻¹": [644, 521, 486], "highest_filled_Kohn–Sham_level,_where_it's_over_the_valence_edge_and_lies_at_the_defect,_from_the_conduction_edge_eV": {"r²SCAN": -0.38, "HSE06": -1.19, "DD-PBE0": -1.93, "HISS": -1.92, "HSE06, relaxed": -1.25}, "formation_energy_eV": {"r²SCAN": 4.81, "HSE06": 4.61, "DD-PBE0": 4.3, "HISS": 4.49, "HSE06, relaxed": 4.57}, "of_which_the_images'_correction_in_r²SCAN_eV": 0.11, "to_add_for_a_free_energy_eV": {"against": "1 bar of N₂ and 0.2 bar of O₂", "100 °C": -0.05}}], "between_the_charges'_forms_in_r²SCAN_Å": {"+1 and 0": 1.6, "+1 and −1": 1.6, "0 and −1": 0.1}, "levels_from_the_conduction_edge_eV": {"(+1/−1)": {"r²SCAN": -0.37, "HSE06": -0.46, "DD-PBE0": -0.79, "HISS": -0.78, "HSE06, relaxed": -0.5}, "(+1/0)": {"r²SCAN": -0.62, "HSE06": -0.55, "DD-PBE0": -0.89, "HISS": -0.95, "HSE06, relaxed": -0.58}, "(0/−1)": {"r²SCAN": -0.11, "HSE06": -0.37, "DD-PBE0": -0.69, "HISS": -0.61, "HSE06, relaxed": -0.42}}, "those_levels_over_the_valence_edge_eV": {"(+1/−1)": {"r²SCAN": 0.79, "HSE06": 1.74, "DD-PBE0": 2.17, "HISS": 2.31, "HSE06, relaxed": 1.77}, "(+1/0)": {"r²SCAN": 0.53, "HSE06": 1.65, "DD-PBE0": 2.08, "HISS": 2.14, "HSE06, relaxed": 1.69}, "(0/−1)": {"r²SCAN": 1.04, "HSE06": 1.83, "DD-PBE0": 2.27, "HISS": 2.48, "HSE06, relaxed": 1.85}}, "correlation_energy_U,_the_second_electron's_level_less_the_first's_eV": {"r²SCAN": 0.51, "HSE06": 0.18, "DD-PBE0": 0.19, "HISS": 0.34, "HSE06, relaxed": 0.16}, "stablest_of_these_charges_at_the_conduction_edge,_before_any_hop": {"r²SCAN": "−1", "HSE06": "−1", "DD-PBE0": "−1", "HISS": "−1", "HSE06, relaxed": "−1"}, "those_methods_agree_on_it": true, "formation_energy_of_this_site's_bare_vacancy,_before_any_settling_elsewhere,_by_charge_eV": {"+2": {"r²SCAN": 2.53, "HSE06": 2.57, "DD-PBE0": 3.24, "HISS": 3.5, "HSE06, relaxed": 2.64}}, "energy_of_filling_it_from_½N₂,_with_electrons_at_the_conduction_edge_eV": {"from charge +2 to −1": {"r²SCAN": 2.28, "HSE06": 2.04, "DD-PBE0": 1.06, "HISS": 0.99, "HSE06, relaxed": 1.93}}, "note_on_the_runs": "A run of rough relaxations has up to four, with the time of all and the steps of the longest.", "run_times": ["rough r²SCAN relaxations of a search, in our DFT code, 32 runs (174 atoms): 73 to 1,657 s each on 4 vCPUs (AMD EPYC, Intel Xeon).", "relaxations with a learned potential, and not DFT, 2 runs (174 atoms): 5 to 8 s each on one shared H100.", "r²SCAN relaxation and single point, in our DFT code, 6 runs (174 atoms): 250 to 689 s each on 8 vCPUs (AMD EPYC, Intel Xeon).", "single points in HSE06, DD-PBE0, HISS, with the search for lower states, in our DFT code, 3 runs (174 atoms): 43 to 104 s each on one H100.", "HSE06 relaxation and single point, in our DFT code, 3 runs (174 atoms): 33 to 54 s each on one H100.", "r²SCAN force constants by finite differences, in our DFT code, 3 runs (174 atoms): 244 to 879 s each on 8 vCPUs (AMD EPYC, Intel Xeon).", "the molecule N₂ in each method, with its modes, in our DFT code (2 atoms): 248 s on 8 vCPUs (Intel Xeon).", "the molecule O₂ in each method, in our DFT code (2 atoms): 58 s on one H200.", "rough r²SCAN relaxations of a search, in our DFT code (174 atoms): 57 s on 8 vCPUs (AMD EPYC).", "single points in HSE06, DD-PBE0, HISS, with the search for lower states, in our DFT code (174 atoms): 53 s on one H200.", "HSE06 relaxation and single point, in our DFT code (174 atoms): 22 s on one H200.", "single points in r²SCAN, HSE06, DD-PBE0, HISS, with the search for lower states, in our DFT code (174 atoms): 131 s on one H200.", "single points in HSE06, with the search for lower states, in our DFT code (174 atoms): 41 s on one H200."]}